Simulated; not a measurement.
{"formula": "ScCoGa3", "space_group": "Pm-3m", "property": "magnetic moments under pressure", "method": {"name": "r²SCAN, from cells of slightly less and more volume with the shape and atoms relaxed, at 0 K", "program": "dft", "known_error": "In our tests of r²SCAN on three strongly magnetic metals, the net moment's fall with pressure was within 12% of the measured one in two of them, but three times too small in YFe₂, and in 29 crystals whose d ln m/d ln V was 1 or more, another meta-GGA found no magnetic order in half, and typically differed by a factor of two in the rest."}, "notes": ["The remaining notes are on the crystal's structure and ground state.", "r²SCAN puts the magnetic metals Cr, Fe and Co too low in energy beside many of their compounds, so one that has been made can seem unstable, most of all where that element is among its competing phases."], "caution": "The crystal's structure or ground state is in some doubt; see the notes after the results.", "structure": {"cell": {"a": 6.088}, "sites": [["Sc", "3c", 0, 0.5, 0.5], ["Co", "3d", 0.5, 0, 0], ["Ga", "1b", 0.5, 0.5, 0.5], ["Ga", "8g", 0.2149, 0.2149, 0.2149]], "relaxed_in": "r²SCAN", "starting_structure": "a calculated one, made by putting other elements into a structure from the Materials Project or the Crystallography Open Database and relaxing it with the learned potential PET-OMat"}, "values": {"log_moment_slope_with_log_volume": 5.94, "hydrostatic_bulk_modulus_GPa": 109}, "ground_state": {"method": "r²SCAN", "program": "dft", "energy_above_hull_meV_per_atom": 19, "magnetic_order": "ferrimagnetic"}, "notes_on_the_results": {"notes": ["With 2% less and more volume (steps of 0.02 in ln V), and the shape and atoms relaxed, in the same magnetic order, the pressure changes by +2.27 and −2.08 GPa, which is a bulk modulus of 109 GPa.", "The integral of the spin density's size, which is 0.22 μB per atom, changes by −13.06% when squeezed and by +10.71% when stretched, so d ln m/d ln V is 5.94. The net moment changes by −0.002 and +0.004 μB per formula unit.", "The remaining notes are on the crystal's structure and ground state.", "DFT often gives a metal weak moments that the real one lacks, so this one's may not be real.", "In its magnetic order, a distortion strains the crystal by up to 0.4%, which is averaged out in the structure that is given."]}, "run_times": {"this_property": ["r²SCAN relaxation in a fixed cell, 5 runs (15 atoms, 392 k-points, spin-polarised): from 24 s to 63 s (both of those: 3 steps) on 16 vCPUs, summing to 3.3 min."]}}